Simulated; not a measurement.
{"formula": "CsAgYCl5", "space_group": "C2/c", "property": "Bader charges", "method": {"name": "r²SCAN+rVV10, with Bader's analysis of the density", "program": "our DFT code", "known_error": "In our tests on over 100 crystals, our DFT code's and VASP's mean charges of an element differed by 0.01 e in the median, and by about 0.3 e at most, in perchlorates, where our DFT code's match a calculation with all the electrons."}, "notes": ["A Bader charge is not an oxidation state: in a salt it's usually smaller, and in an alloy it also counts how the atoms share the space.", "Our own script averages the atoms' charges, and gives any maximum of the density on a bond between two like atoms of a non-metal or metalloid to those atoms.", "The remaining notes are on the crystal's structure and ground state.", "r²SCAN+rVV10 puts Cu's and Ag's filled d levels too high, so such a compound's gap is typically 1 to 2 eV too narrow, and can close."], "structure": {"cell": {"a": 8.493, "b": 12.288, "c": 9.933, "beta": 106.16}, "sites": [["Cs", "4e", 0, 0.3496, 0.25], ["Ag", "4e", 0, 0.6723, 0.25], ["Y", "4a", 0, 0, 0], ["Cl", "4e", 0, 0.0713, 0.25], ["Cl", "8f", 0.0989, 0.1961, 0.587], ["Cl", "8f", 0.1931, 0.4348, 0.9557]], "relaxed_in": "r²SCAN+rVV10", "starting_structure": "a calculated one from the Alexandria database"}, "values": {"mean_charges_e": {"Cs": 0.88, "Ag": 0.61, "Y": 2.18, "Cl": -0.73}, "mean_basin_volumes_Å3": {"Cs": 37.9, "Ag": 24.9, "Y": 13.9, "Cl": 34.0}}, "ground_state": {"method": "r²SCAN+rVV10", "program": "our DFT code", "energy_above_hull_meV_per_atom": 59, "magnetic_order": "none"}, "run_times": {"this_property": ["Our DFT code, r²SCAN+rVV10 single point with Bader charges (16 atoms, 96 k-points): 13 s on 16 vCPUs (Intel Xeon)."]}}